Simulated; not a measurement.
{"material": "amorphous Ta₇₀Si₁₇Hf₁₃ oxide", "family": "amorphous high-κ oxides", "design": {"base": "Ta", "second": "Si", "second_percent": 17, "third": "Hf", "third_percent": 13, "fourth": null, "fourth_percent": 0, "nitrogen": 0}, "nominal_atomic_percent": {"Hf": 3.88, "O": 70.15, "Si": 5.07, "Ta": 20.9}, "method": "One cell of this glass, which learned potentials quenched from the melt and DFT then relaxed. One cell's values scatter about the glass's. Springs kept the hot anions from pairing. So fast a quench leaves more disorder than a real glass has, and the composition may really crystallise or unmix. VASP then calculated the cells in r²SCAN+rVV10 at one k-point, without spin. A cell counts as relaxed if no force is over 0.15 eV/Å. A learned potential proposes how the ions follow a strain or a field, and directions in which it slides are pinned. That can leave one cell's modulus a fifth too high. The moduli are Voigt's averages, an upper bound. Neighbours are counted within 1.32 times the cation's usual distance to its three nearest anions, and their means are over the cations. The mean bond length averages each kind of bond's median. The formation energy is from the elements' crystals and molecules, whose runs had their own cutoff and k-meshes, with no correction. The electrons' responses are plain r²SCAN's. The spectrum is of independent electrons on a finer mesh, with the empty bands raised by HSE06's shift. Tauc's line is fitted where α is 30,000 to 200,000 per cm, and no gap is given where it ends well below the cells' lowest transitions. The index is at 633 nm, from ε∞ in a finite field, with that spectrum's dispersion.", "check_against_measurements": {"summary": "Against measurements on dense films and bulk glasses of oxides and oxynitrides, this method's mean error, and its root-mean-square error in a change, were: density 1% low and 5% (45 cases); Young's modulus 18% low and 21% (29 cases); index 1% high and 3% (34 cases); dielectric constant κ 3% low and 37% (76 cases); Tauc gap 13% low and 23% (31 cases, and 1 with no value). Over amorphous materials of all sorts, they were 1% high and 2% for 50 bond lengths, and 1% high and 13% for 53 coordination numbers. No formation energy or thermal conductivity was compared.", "properties": {"density": {"bar": "met", "least_change_taken_as_resolved": "12%"}, "Young's modulus": {"bar": "missed, with an error in a change of 21% (23% among films), against a bar of 11% and 64% for predicting no change", "least_change_taken_as_resolved": "26%"}, "refractive index": {"bar": "missed, with an error in a change of 4.1% among films, against a bar of 3.5% and 19% for predicting no change", "least_change_taken_as_resolved": "7%"}, "dielectric constant κ": {"bar": "missed, with an error in a change of 37% (45% among films), against a bar of 15% and 90% for predicting no change", "least_change_taken_as_resolved": "57%"}, "Tauc gap": {"bar": "missed, with an error in a change of 23%, against a bar of 9% and 39% for predicting no change", "least_change_taken_as_resolved": "26%"}, "mean bond length": {"bar": "missed, with an error in a change of 2.7% among films, against a bar of 2% and 22% for predicting no change", "least_change_taken_as_resolved": "4%"}, "mean coordination number": {"bar": "missed, with an error in a change of 13% (15% among films), against a bar of 10% and 69% for predicting no change", "least_change_taken_as_resolved": "17%"}}}, "atoms_in_the_cell": {"Hf": 4, "O": 73, "Si": 5, "Ta": 22}, "density_g_per_cm3": 6.957, "youngs_modulus_gpa": 73.139, "mean_coordination": 5.484, "mean_bond_length_angstrom": 1.929, "formation_energy_ev_per_atom": -3.072, "static_dielectric_constant": 14.922, "refractive_index": 2.007, "tauc_gap_ev": 4.733, "bulk_modulus_gpa": 44.15, "shear_modulus_gpa": 29.879, "electronic_dielectric_constant": 3.881, "hse06_gap_between_levels_at_gamma_ev": 4.687, "failures": [], "structure_from_the_learned_potential": {"cubic_cell_side_angstrom": 11.495, "positions_angstrom": {"Hf": [[2.377, 4.355, 7.502], [2.028, 8.462, 11.446], [9.46, 3.604, 2.58], [3.834, 1.782, 9.737]], "O": [[4.793, 6.73, 2.785], [7.312, 3.592, 5.733], [4.231, 8.168, 0.5], [2.54, 4.935, 1.783], [6.75, 8.876, 3.19], [2.288, 10.246, 0.961], [3.447, 3.841, 5.807], [8.882, 0.909, 5.77], [10.174, 2.439, 1.092], [0.027, 3.676, 3.01], [9.453, 4.85, 6.842], [5.2, 4.933, 0.938], [2.061, 9.854, 4.428], [0.666, 10.704, 7.649], [2.709, 2.875, 3.198], [3.834, 7.199, 5.05], [10.083, 7.516, 4.042], [0.427, 7.136, 11.375], [9.27, 5.045, 4.048], [8.918, 9.881, 6.708], [4.793, 10.127, 10.26], [2.726, 0.959, 5.619], [6.369, 0.596, 6.236], [7.282, 1.712, 8.431], [0.411, 4.273, 0.216], [5.111, 2.571, 7.243], [7.346, 6.519, 1.214], [4.357, 5.184, 8.039], [0.519, 4.39, 6.923], [8.593, 2.189, 3.604], [7.716, 1.64, 11.072], [5.464, 2.904, 10.057], [9.794, 11.285, 0.508], [4.656, 7.95, 7.935], [10.976, 5.574, 9.033], [9.599, 10.707, 3.586], [2.959, 6.388, 10.969], [7.273, 4.844, 10.876], [2.58, 3.04, 8.915], [9.183, 6.636, 10.744], [2.167, 6.164, 8.323], [3.15, 10.219, 7.08], [1.52, 1.56, 1.381], [6.975, 4.454, 8.232], [7.586, 3.961, 1.896], [11.042, 6.864, 6.595], [1.144, 7.357, 4.589], [6.259, 9.937, 7.974], [2.932, 8.59, 9.572], [2.348, 0.299, 9.743], [7.428, 6.558, 3.882], [7.729, 7.87, 8.901], [6.278, 8.628, 5.764], [11.235, 9.325, 5.578], [5.471, 2.479, 4.332], [4.8, 0.463, 8.481], [4.948, 10.522, 1.184], [7.319, 10.815, 1.644], [0.572, 9.603, 10.504], [2.364, 7.623, 2.039], [3.994, 0.371, 3.095], [6.692, 0.248, 3.853], [0.099, 0.379, 5.434], [3.92, 1.385, 0.197], [9.264, 8.432, 1.639], [4.447, 9.203, 3.74], [6.065, 5.801, 5.716], [8.268, 7.102, 6.396], [5.529, 6.613, 10.06], [10.839, 0.851, 9.801], [6.748, 8.741, 11.367], [9.914, 5.594, 1.575], [9.325, 3.218, 9.983]], "Si": [[6.825, 4.97, 0.955], [5.975, 1.213, 7.626], [11.199, 7.737, 5.238], [5.248, 9.345, 0.078], [10.872, 5.432, 7.383]], "Ta": [[9.584, 1.653, 11.049], [9.973, 10.948, 5.425], [7.55, 8.72, 7.17], [5.731, 10.471, 2.943], [9.015, 10.3, 1.825], [7.308, 3.115, 9.768], [5.705, 7.535, 4.329], [8.16, 5.403, 5.547], [3.656, 2.34, 4.636], [5.656, 4.378, 6.967], [10.843, 5.764, 10.929], [3.814, 6.186, 1.257], [1.284, 3.463, 1.749], [3.716, 6.798, 9.178], [7.298, 1.744, 4.885], [2.719, 8.124, 3.865], [4.436, 9.769, 8.423], [1.72, 10.882, 5.959], [8.947, 6.822, 2.629], [7.29, 7.083, 10.545], [3.033, 0.381, 1.453], [0.693, 11.096, 9.453]]}}, "structure_relaxed_by_dft": {"cubic_cell_side_angstrom": 11.274, "positions_angstrom": {"Hf": [[2.37, 4.125, 7.372], [1.805, 8.228, 10.948], [9.198, 3.468, 2.78], [3.639, 1.403, 9.454]], "O": [[4.546, 7.072, 2.604], [7.556, 3.596, 5.762], [4.031, 8.076, 0.156], [2.402, 5.009, 1.803], [6.673, 9.132, 3.09], [1.742, 10.015, 0.578], [3.595, 3.412, 5.953], [9.105, 1.309, 5.851], [9.807, 2.456, 1.209], [11.259, 3.719, 3.174], [9.267, 5.0, 7.048], [5.054, 4.869, 1.083], [2.039, 9.802, 3.691], [0.32, 11.06, 7.008], [2.806, 3.004, 3.233], [3.948, 7.144, 4.933], [10.076, 7.409, 3.886], [0.317, 6.893, 11.258], [9.17, 5.074, 4.137], [9.184, 9.928, 6.992], [4.561, 10.255, 10.0], [2.904, 0.861, 5.379], [6.989, 11.245, 6.051], [7.137, 1.093, 8.444], [0.461, 4.032, 0.285], [5.719, 1.939, 6.533], [7.186, 6.413, 1.076], [4.39, 4.858, 7.877], [0.532, 4.256, 6.705], [8.196, 1.932, 3.527], [7.551, 1.242, 11.008], [5.241, 2.37, 9.882], [9.465, 10.948, 0.988], [4.743, 7.879, 7.757], [11.029, 5.416, 8.93], [9.131, 10.405, 3.943], [2.984, 6.111, 10.549], [7.108, 4.105, 10.947], [2.438, 2.753, 8.739], [8.901, 6.272, 10.381], [2.272, 6.076, 7.912], [2.779, 9.715, 6.671], [1.142, 1.456, 1.808], [6.703, 3.839, 8.09], [7.418, 4.237, 2.315], [11.018, 6.783, 6.431], [1.36, 7.205, 4.404], [6.038, 10.002, 7.859], [2.878, 8.354, 9.188], [2.305, 11.02, 9.05], [7.301, 6.659, 3.865], [7.747, 8.242, 8.885], [6.305, 8.636, 5.722], [0.03, 9.227, 5.369], [5.523, 3.309, 4.487], [4.44, 0.371, 7.822], [4.492, 10.338, 1.251], [6.962, 11.252, 1.949], [0.381, 8.997, 9.589], [2.233, 7.599, 1.766], [3.719, 0.633, 2.898], [5.68, 0.894, 4.15], [0.258, 0.475, 4.654], [3.126, 1.275, 0.108], [8.891, 8.273, 1.686], [4.43, 9.307, 3.88], [6.154, 5.694, 5.904], [8.298, 7.327, 6.362], [5.748, 6.457, 9.831], [10.746, 0.513, 9.902], [6.537, 8.9, 0.026], [9.727, 5.377, 1.512], [9.134, 2.778, 9.762]], "Si": [[6.677, 4.822, 1.027], [6.095, 0.425, 7.398], [11.205, 7.634, 5.059], [4.977, 9.373, 0.008], [10.821, 5.395, 7.291]], "Ta": [[9.369, 1.372, 11.053], [10.023, 11.003, 5.549], [7.612, 8.939, 7.139], [5.431, 10.711, 2.926], [8.433, 10.067, 2.225], [7.118, 2.7, 9.572], [5.676, 7.7, 4.295], [8.108, 5.539, 5.657], [3.985, 2.164, 4.365], [5.563, 3.959, 6.538], [10.61, 5.454, 10.792], [3.68, 6.157, 1.113], [1.263, 3.422, 1.956], [3.847, 6.54, 8.799], [7.297, 1.762, 5.15], [2.834, 8.002, 3.549], [4.011, 9.629, 8.164], [1.713, 10.691, 5.369], [8.83, 6.621, 2.626], [7.258, 7.261, 10.459], [2.496, 0.226, 1.438], [0.507, 10.669, 8.873]]}}, "run_times": ["melt and quench on the learned potential PET-MAD-S 1.6 (with VASP's single points, to correct its pressure), 6 runs (97 to 104 atoms): 3,654 to 4,964 s each on 4 vCPUs (AMD EPYC, Intel Xeon).", "r²SCAN+rVV10 relaxation in VASP, 6 runs (97 to 104 atoms): 300 to 1,032 s each on 16 vCPUs (AMD EPYC, Intel Xeon).", "r²SCAN response to a field in VASP, 4 runs (97 to 104 atoms): 1,903 to 3,742 s each on 16 vCPUs (AMD EPYC, Intel Xeon).", "r²SCAN+rVV10 force constants in VASP, 4 runs (97 to 104 atoms): 518 to 714 s each on 16 vCPUs (AMD EPYC).", "r²SCAN+rVV10 elastic constants in VASP, 6 runs (97 to 104 atoms): 556 to 1,859 s each on 16 vCPUs (AMD EPYC, Intel Xeon).", "HSE06 levels in VASP, 4 runs (97 to 104 atoms): 213 to 329 s each on 16 vCPUs (AMD EPYC, Intel Xeon).", "r²SCAN optical spectrum in VASP, 4 runs (97 to 104 atoms): 615 to 851 s each on 16 vCPUs (AMD EPYC, Intel Xeon)."]}